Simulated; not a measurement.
{"molecule": "CoBr", "what": "The cross section and rate for the ionisation of cobalt monobromide by electrons, with its polarisability, in the gas", "formula": "BrCo", "about": "Each species is calculated as one molecule in vacuum, in its lowest form found. Molecules are chosen to fill series, and some have never been made.", "series": ["The ions of MBr, in the gas", "The ions of CoX, in the gas", "The ions of CoClₙBr, in the gas", "The ions of CoBrₙ, in the gas", "The ions of CoBr(CO)ₙ, in the gas"], "method": {"structure": "The lowest form found of the neutral, a triplet, from starts that the learned potential OrbMol-v2 proposed. It was relaxed in ωB97X-D3(BJ), in PySCF.", "cross_section": "The binary-encounter-Bethe (BEB) model of Kim and Rudd (Phys. Rev. A 50, 3954), a formula with no fitted constant, on the binding and kinetic energies of Hartree–Fock orbitals from PySCF 2.15.1. Those are in def2-TZVP. The highest level is moved to ωB97M-V's vertical ionisation energy, as is any that lies above that, and the others keep Hartree–Fock's energies, which are often too deep. The rates depend strongly on those levels, so they're rougher than the peak. It's the total over all the ions that a collision gives, but leaves out excitation followed by autoionisation. Orbitals of like energies are listed together. Atoms beyond Ne have that basis uncontracted, and SBKJC core potentials, after Huo and Kim (Chem. Phys. Lett. 319, 576). Ionisation from those cores is left out.", "on_G₀W₀'s_levels": "The same sum, on ωB97X-D3(BJ)'s orbitals in that basis, with their binding energies from PySCF's G₀W₀ (density-fitted, by analytic continuation), and with no level moved. Each estimates a band of the photoelectron spectrum, without spin–orbit coupling, though beyond about 20 eV a real band often breaks up into satellites. Levels that DFT puts deeper than 40 eV only keep DFT's energies, and are marked so. A level's make-up is Löwdin's, in the free atoms' orbitals. Each spin has levels of its own, which only roughly stand for the ion's multiplets.", "dipole_and_polarisability": "ωB97M-V without its VV10 term, in PySCF, with all electrons in x2c-TZVPPall and diffuse functions. The polarisability is the electronic part alone, from the dipole in small static fields."}, "checks_against_measurements": ["On 1 measured peak cross section of a transition metal's compound, BEB on Hartree–Fock's levels is off by 0.30 Å² (2.0%), but that is too few to judge. BEB on G₀W₀'s levels is off by 9.7%.", "The rates, and the cross sections away from the peak, aren't checked.", "On 23 measured first photoelectron bands of transition metals' compounds (mostly closed shells), G₀W₀ is off by a mean of 0.25 eV (2.6%) and at most 0.7 eV, which passes the limit of 5% that was set beforehand. Their deeper levels aren't checked.", "On 16 measured polarisabilities (of hydrides, halides, three metallocenes and OsO4), ωB97M-V is off by a mean of 0.31 Å³ (3.6%), which passes the limit of 6% that was set beforehand, as do its trends. It had no case like this one, so this counts as unchecked."], "doubts": ["Some of these results are doubtful; see the notes after them."], "vertical_ionisation_energy_eV": {"ωB97M-V": 8.67, "PBE0-D3(BJ)": 8.48, "r²SCAN-D4": 8.56, "B2GP-PLYP-D3(BJ)": 8.11, "CCSD(T)": 8.56}, "Hartree–Fock_orbitals_[binding_eV,kinetic_eV,electrons]": [[7.7, 13.4, 1, "moved to the ionisation energy"], [10.8, 21.3, 4], [11.9, 24.0, 1], [12.8, 20.2, 1], [16.6, 205.7, 2], [19.5, 221.8, 2], [20.8, 222.3, 3], [27.1, 18.1, 1], [27.2, 13.9, 1], [78.6, 113.9, 3], [88.6, 116.4, 3], [122.7, 60.2, 1], [131.0, 60.9, 1]], "BEB_cross_section_Å²": {"10 eV": 0.197, "12 eV": 0.81, "15 eV": 2.2, "20 eV": 4.01, "30 eV": 6.07, "50 eV": 7.41, "70 eV": 7.48, "100 eV": 7.07, "200 eV": 5.55, "500 eV": 3.35, "1000 eV": 2.08}, "its_peak": {"eV": 62, "Å²": 7.52}, "BEB_rate_coefficient_for_Maxwellian_electrons_m³_per_s": {"kT = 2 eV": {"value": 4.1e-16, "with_the_methods'_highest_and_lowest_ionisation_energies": [4.1e-16, 5.1e-16]}, "kT = 3 eV": {"value": 2.8e-15, "with_the_methods'_highest_and_lowest_ionisation_energies": [2.8e-15, 3.2e-15]}, "kT = 5 eV": {"value": 1.5e-14, "with_the_methods'_highest_and_lowest_ionisation_energies": [1.5e-14, 1.7e-14]}, "kT = 10 eV": {"value": 6.5e-14, "with_the_methods'_highest_and_lowest_ionisation_energies": [6.5e-14, 6.9e-14]}}, "on_G₀W₀'s_levels": {"G₀W₀_levels_[binding_eV,kinetic_eV,electrons,make-up]": [[8.2, 135.5, 1, "65% Co 3d, 27% Co 4s"], [8.8, 135.5, 2, "62% Co 3d, 38% Br 4p"], [9.5, 58.6, 2, "82% Br 4p"], [9.5, 110.0, 1, "46% Co 3d, 36% Br 4p"], [10.1, 83.5, 2, "60% Br 4p, 40% Co 3d"], [10.6, 193.7, 2, "92% Co 3d"], [11.2, 48.2, 1, "74% Br 4p"], [11.6, 186.2, 2, "89% Co 3d"], [11.7, 105.2, 1, "49% Co 3d, 47% Br 4p"], [22.6, 14.5, 2, "94% Br 4s"], [66.4, 113.1, 3, "100% Co 3p", "DFT's"], [69.5, 114.3, 3, "100% Co 3p", "DFT's"], [104.5, 59.6, 1, "100% Co 3s", "DFT's"], [107.4, 60.0, 1, "100% Co 3s", "DFT's"]], "BEB_cross_section_Å²": {"10 eV": 0.202, "12 eV": 0.888, "15 eV": 2.07, "20 eV": 3.64, "30 eV": 5.72, "50 eV": 7.55, "70 eV": 8.09, "100 eV": 8.16, "200 eV": 7.07, "500 eV": 4.58, "1000 eV": 2.9}, "its_peak": {"eV": 88, "Å²": 8.19}, "BEB_rate_coefficient_for_Maxwellian_electrons_m³_per_s": {"kT = 2 eV": 4.1e-16, "kT = 3 eV": 2.7e-15, "kT = 5 eV": 1.4e-14, "kT = 10 eV": 6.3e-14}, "agreement": "Its first level, at 8.16 eV, is 5% below ωB97M-V's vertical ionisation energy without its spin–orbit shift. Its peak is 9% above that on Hartree–Fock's levels, and its rate at kT = 3 eV is 3% below theirs."}, "in_ωB97M-V": {"dipole_moment_D": 5.07, "mean_polarisability_Å³": 8.1}, "atoms_in_ωB97X-D3(BJ)_Å": "Co 0.000 0.000 0.000; Br -1.219 -1.846 -0.335", "notes_on_the_results": {"doubts": ["Hartree–Fock settled in another electronic state than DFT's, so the sum on its levels is rougher than usual.", "In the reference determinant of B2GP-PLYP-D3(BJ), CoBr is a mixture of spins (⟨S²⟩ is 2.90, against 2.00 for a pure triplet), which makes B2GP-PLYP-D3(BJ) less sure.", "In B2GP-PLYP-D3(BJ), CoBr slid away from the electronic state that it started in.", "The lowest state of CoBr⁺ at the neutral's structure differs from the neutral's by more than one electron's orbital, so a spectrum's first strong band may be another's."]}, "run_times": ["ωB97X-D3(BJ) relaxations of a neutral species, with its vibrations, and its single points in four functionals and with spin–orbit coupling, and its ions at that structure, its Hartree–Fock orbitals and its dipole in small fields, in PySCF (2 atoms): 499 s on 4 vCPUs (AMD EPYC).", "ωB97X-D3(BJ) single points of a neutral and its cation, with the neutral's Hartree–Fock orbitals and G0W0 levels, in PySCF (2 atoms): 81 s on 4 vCPUs (AMD EPYC)."]}